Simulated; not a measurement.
{"material": "amorphous Nb₀.₉B₀.₁O₂.₄ on SiGe", "family": "amorphous insulators on silicon, germanium and other cubic channels", "design": {"channel": "SiGe", "host": "Nb", "guest": "B", "share": 0.1, "nitrogen": 0}, "what": "one cell of amorphous Nb₀.₉B₀.₁O₂.₄", "formula": "Nb27B3O72", "method": "Quenched from the melt with the learned potential PET-MAD, which also gave the vibrations, and relaxed with its cell in r²SCAN (our DFT code). The gap with vibrations is from one snapshot, so its difference from the gap at rest is noisy. A gap is at Γ. It passes over one filled level for every 20 anions, and up to as many empty ones that are spread over fewer than ten atoms. Our DFT code is version 0.2.0, and VASP is version 6.6.1, in our patched build r10. PET-MAD gives forces in two ways, as the gradient of its energy and by a quicker direct prediction, which needn't agree with it. This cell was quenched with the gradient, and the glasses in the method's own check against measurements with the direct forces. The optical permittivity is from r²SCAN in VASP.", "check_against_measurements": {"summary": "This method failed its check, against internal photoemission from one group on 12 channels and photoemission from seven groups on silicon. Between channels, a change in the insulator's conduction edge over the channel's valence edge was 0.68 eV off (root mean square), where 0.5 was allowed and predicting no change gives 0.70. A change of insulator was 0.69 eV off for electrons, against 0.64, and 0.87 for holes, against 0.92. Without silica, both were about twice as far off as predicting no change. Against internal photoemission, the conduction edges of insulators other than silica lay 0.5 eV too low on silicon, on average, and 0.5 eV too high on germanium. Barriers for holes were 0.7 eV too high on average, and Al₂O₃'s and HfO₂'s on silicon 0.9 to 2.3 eV too high. Nine of the alloy channels weren't compared, SiGe among them. The channel's gap, which the barrier for electrons subtracts, is unchecked, as are the density, the permittivity and the bonds.", "properties": {}}, "caveats": ["By our own rule, a cell is partly crystallised if its cations' strongest Bragg peak is over half a perfect crystal's. Glassy ones have 0.15 to 0.4 of it, and some lie between.", "The hybrid's gaps of these glasses can miss those of real films by about 2 eV either way. Silica's is 9.9 eV against a measured 8.9 (Afanas'ev and Stesmans, 2000)."], "quench_ps": 14.4, "partly_crystallised": false, "density_g_cm3": 3.606, "optical_permittivity_zz": 4.046, "gap_ev": {"r2scan": 3.386, "hse06": 4.396, "dielectric_dependent_pbe0": 5.132, "dielectric_dependent_pbe0_with_vibrations": 4.834}, "cations": {"B": {"anions_around": 3.0, "median_bond_angstrom": 1.373}, "Nb": {"anions_around": 5.296, "median_bond_angstrom": 1.933}}, "largest_force_left_ev_angstrom": 0.056, "structure_from_learned_potential": {"lattice_angstrom": [[12.024, 0.0, 0.0], [0.0, 12.024, 0.0], [0.0, 0.0, 12.024]], "sites_fractional": [["O", 0.7428, 0.4403, 0.0922], ["Nb", 0.9217, 0.4151, 0.7463], ["Nb", 0.499, 0.5418, 0.2168], ["Nb", 0.5742, 0.6765, 0.9624], ["O", 0.9695, 0.276, 0.721], ["O", 0.7701, 0.8513, 0.6058], ["O", 0.8924, 0.7027, 0.5007], ["Nb", 0.9551, 0.1062, 0.693], ["Nb", 0.9681, 0.7838, 0.3738], ["O", 0.3505, 0.5712, 0.1741], ["O", 0.6441, 0.2921, 0.9215], ["O", 0.5587, 0.1877, 0.1193], ["Nb", 0.6868, 0.0815, 0.1694], ["Nb", 0.2148, 0.6426, 0.2304], ["O", 0.4479, 0.5107, 0.3665], ["O", 0.3373, 0.1287, 0.6366], ["O", 0.1018, 0.1051, 0.6418], ["O", 0.489, 0.175, 0.483], ["Nb", 0.2251, 0.7305, 0.6938], ["O", 0.4065, 0.163, 0.9714], ["Nb", 0.8908, 0.6826, 0.925], ["B", 0.6674, 0.8239, 0.5724], ["O", 0.3784, 0.3953, 0.5438], ["O", 0.0624, 0.4788, 0.7914], ["O", 0.9887, 0.8868, 0.241], ["O", 0.6344, 0.5928, 0.3036], ["O", 0.1358, 0.07, 0.4329], ["O", 0.7807, 0.5149, 0.4665], ["O", 0.9447, 0.9473, 0.6964], ["Nb", 0.4928, 0.8555, 0.7457], ["O", 0.9724, 0.3248, 0.0142], ["O", 0.1258, 0.5188, 0.2123], ["Nb", 0.4755, 0.0467, 0.3822], ["O", 0.8005, 0.9739, 0.1457], ["O", 0.2196, 0.8193, 0.8433], ["O", 0.0747, 0.7409, 0.6536], ["O", 0.3357, 0.9566, 0.0402], ["Nb", 0.0147, 0.2356, 0.1409], ["O", 0.3887, 0.2826, 0.7562], ["O", 0.2958, 0.66, 0.3615], ["O", 0.2055, 0.7445, 0.1099], ["O", 0.9465, 0.385, 0.2081], ["Nb", 0.0061, 0.1527, 0.4207], ["O", 0.7615, 0.218, 0.1249], ["O", 0.6419, 0.0943, 0.3088], ["O", 0.3397, 0.0068, 0.4509], ["Nb", 0.6439, 0.3151, 0.0699], ["O", 0.2066, 0.609, 0.7912], ["O", 0.5419, 0.5536, 0.8993], ["B", 0.1043, 0.576, 0.8303], ["O", 0.533, 0.4091, 0.1454], ["O", 0.5758, 0.9839, 0.0917], ["Nb", 0.4414, 0.0615, 0.0894], ["O", 0.7857, 0.145, 0.7311], ["O", 0.9059, 0.1205, 0.5338], ["O", 0.8802, 0.7263, 0.7709], ["O", 0.1065, 0.9394, 0.0182], ["O", 0.6504, 0.7354, 0.501], ["O", 0.2779, 0.6261, 0.5788], ["Nb", 0.3208, 0.5319, 0.4618], ["O", 0.8241, 0.7382, 0.3061], ["O", 0.0384, 0.2995, 0.4432], ["O", 0.5414, 0.9208, 0.3932], ["O", 0.587, 0.802, 0.8522], ["O", 0.9695, 0.0901, 0.0703], ["Nb", 0.9497, 0.9341, 0.1024], ["Nb", 0.2311, 0.0323, 0.5642], ["Nb", 0.6746, 0.2426, 0.7625], ["O", 0.2324, 0.8944, 0.624], ["O", 0.403, 0.0772, 0.2368], ["O", 0.0475, 0.6447, 0.8994], ["Nb", 0.274, 0.8194, 0.9856], ["O", 0.878, 0.5001, 0.9], ["O", 0.9122, 0.8229, 0.9988], ["Nb", 0.7354, 0.651, 0.4002], ["O", 0.9179, 0.4787, 0.6033], ["Nb", 0.8919, 0.46, 0.0566], ["O", 0.5509, 0.1406, 0.7876], ["O", 0.2013, 0.4558, 0.4077], ["Nb", 0.3895, 0.1392, 0.8169], ["O", 0.9484, 0.1526, 0.2763], ["O", 0.4143, 0.9755, 0.7992], ["Nb", 0.1135, 0.0815, 0.9491], ["O", 0.3927, 0.7489, 0.7117], ["O", 0.2327, 0.0952, 0.8518], ["O", 0.5772, 0.8791, 0.6164], ["O", 0.9967, 0.0993, 0.8508], ["O", 0.7366, 0.674, 0.9586], ["O", 0.5898, 0.3034, 0.6403], ["Nb", 0.0653, 0.4125, 0.3222], ["O", 0.9921, 0.8833, 0.486], ["O", 0.0902, 0.7073, 0.3288], ["O", 0.7684, 0.3728, 0.7595], ["Nb", 0.9229, 0.805, 0.6338], ["Nb", 0.4422, 0.2693, 0.6008], ["B", 0.8903, 0.4995, 0.4951], ["O", 0.1469, 0.1933, 0.0528], ["O", 0.9267, 0.6041, 0.0819], ["O", 0.1252, 0.2832, 0.2437], ["O", 0.5502, 0.6553, 0.1188], ["O", 0.9673, 0.5005, 0.4113], ["O", 0.4042, 0.7479, 0.969]]}, "structure_after_r2scan": {"lattice_angstrom": [[11.97, 0.574, 0.13], [0.574, 11.809, 0.02], [0.13, 0.02, 12.059]], "sites_fractional": [["O", 0.7546, 0.4129, 0.0664], ["Nb", 0.9083, 0.4319, 0.7258], ["Nb", 0.4959, 0.557, 0.2272], ["Nb", 0.5866, 0.6695, 0.9686], ["O", 0.9573, 0.2869, 0.702], ["O", 0.7799, 0.8645, 0.6257], ["O", 0.9403, 0.7418, 0.5099], ["Nb", 0.947, 0.1104, 0.694], ["Nb", 0.9465, 0.8159, 0.369], ["O", 0.3571, 0.5952, 0.1777], ["O", 0.6221, 0.2851, 0.9176], ["O", 0.5445, 0.1877, 0.116], ["Nb", 0.6707, 0.0681, 0.1507], ["Nb", 0.1917, 0.6394, 0.233], ["O", 0.4436, 0.4937, 0.3698], ["O", 0.3432, 0.1166, 0.6394], ["O", 0.0941, 0.1011, 0.6207], ["O", 0.5084, 0.1444, 0.4882], ["Nb", 0.2463, 0.7199, 0.7019], ["O", 0.3903, 0.1733, 0.9757], ["Nb", 0.9067, 0.6646, 0.9341], ["B", 0.6737, 0.8454, 0.6103], ["O", 0.3767, 0.3671, 0.5419], ["O", 0.0534, 0.4899, 0.7368], ["O", 0.9698, 0.8914, 0.2106], ["O", 0.5676, 0.6559, 0.3353], ["O", 0.1686, 0.0617, 0.4269], ["O", 0.7691, 0.5918, 0.4354], ["O", 0.954, 0.9484, 0.7062], ["Nb", 0.493, 0.8639, 0.7583], ["O", 0.0048, 0.3003, 0.0123], ["O", 0.1355, 0.5043, 0.224], ["Nb", 0.4953, 0.021, 0.3892], ["O", 0.7888, 0.9703, 0.0841], ["O", 0.2331, 0.7961, 0.8487], ["O", 0.093, 0.749, 0.6661], ["O", 0.324, 0.9585, 0.0571], ["Nb", 0.0397, 0.2246, 0.1652], ["O", 0.3569, 0.2929, 0.751], ["O", 0.2618, 0.6354, 0.3673], ["O", 0.1968, 0.7411, 0.1008], ["O", 0.9557, 0.3722, 0.2045], ["Nb", 0.0153, 0.1189, 0.4366], ["O", 0.7477, 0.2021, 0.1237], ["O", 0.6477, 0.0587, 0.2962], ["O", 0.3713, 0.9782, 0.4631], ["Nb", 0.6359, 0.3121, 0.0675], ["O", 0.2183, 0.5819, 0.7718], ["O", 0.5625, 0.5421, 0.9112], ["B", 0.1103, 0.5591, 0.8012], ["O", 0.5449, 0.4155, 0.1603], ["O", 0.5547, 0.9782, 0.0804], ["Nb", 0.4199, 0.0659, 0.0973], ["O", 0.7814, 0.1509, 0.7396], ["O", 0.8944, 0.1292, 0.5432], ["O", 0.8886, 0.7009, 0.7695], ["O", 0.1102, 0.9422, 0.9865], ["O", 0.6458, 0.7467, 0.5613], ["O", 0.3127, 0.6204, 0.5782], ["Nb", 0.3213, 0.5112, 0.469], ["O", 0.7942, 0.7982, 0.3339], ["O", 0.0284, 0.2818, 0.442], ["O", 0.5792, 0.8815, 0.3946], ["O", 0.5924, 0.7947, 0.8534], ["O", 0.9731, 0.0954, 0.0731], ["Nb", 0.947, 0.9382, 0.0739], ["Nb", 0.2436, 0.0268, 0.5671], ["Nb", 0.6673, 0.2626, 0.7601], ["O", 0.2416, 0.889, 0.6286], ["O", 0.414, 0.0677, 0.2545], ["O", 0.0619, 0.6121, 0.8915], ["Nb", 0.2747, 0.8184, 0.9936], ["O", 0.8934, 0.4792, 0.8905], ["O", 0.9353, 0.8098, 0.9775], ["Nb", 0.6726, 0.7278, 0.4067], ["O", 0.8672, 0.5025, 0.5882], ["Nb", 0.9067, 0.4301, 0.0466], ["O", 0.5295, 0.1616, 0.7512], ["O", 0.1878, 0.4411, 0.4349], ["Nb", 0.371, 0.1558, 0.8227], ["O", 0.9762, 0.1392, 0.2864], ["O", 0.4129, 0.9844, 0.8279], ["Nb", 0.1049, 0.0965, 0.9488], ["O", 0.4069, 0.7538, 0.7124], ["O", 0.2175, 0.1183, 0.8434], ["O", 0.5845, 0.921, 0.6454], ["O", 0.9856, 0.1181, 0.8499], ["O", 0.7501, 0.6693, 0.9589], ["O", 0.5918, 0.3143, 0.6263], ["Nb", 0.0695, 0.4006, 0.3488], ["O", 0.9778, 0.9514, 0.4252], ["O", 0.0629, 0.7196, 0.3044], ["O", 0.7541, 0.3839, 0.7582], ["Nb", 0.9325, 0.7985, 0.6603], ["Nb", 0.4573, 0.2451, 0.6102], ["B", 0.8622, 0.5336, 0.4781], ["O", 0.1693, 0.1615, 0.0748], ["O", 0.9368, 0.5799, 0.0738], ["O", 0.1464, 0.2747, 0.2582], ["O", 0.5768, 0.6456, 0.1244], ["O", 0.9521, 0.5042, 0.408], ["O", 0.4158, 0.7474, 0.9834]]}, "run_times": ["r²SCAN and HSE06 on the channel's crystal in our DFT code (8 atoms): 40 s on 16 vCPUs (AMD EPYC).", "melt and quench of the insulator on the channel with PET-MAD, 10 runs (220 atoms): 597 to 1,780 s each on 16 vCPUs (AMD EPYC, Intel Xeon).", "r²SCAN relaxation of the stack in our DFT code, 10 runs (220 atoms): 299 to 1,077 s each on 16 vCPUs (AMD EPYC, Intel Xeon).", "melt, quench and vibrations of the glass with PET-MAD, on its energy's gradient, 6 runs (102 atoms): 3,008 to 3,719 s each on 4 vCPUs (AMD EPYC).", "r²SCAN relaxation of the glass in our DFT code, 6 runs (102 atoms): 247 to 1,362 s each on 16 vCPUs (AMD EPYC, Intel Xeon).", "levels of the glass in our DFT code, once with HSE06 and twice with dielectric-dependent PBE0, 6 runs (102 atoms): 253 to 508 s each on 16 vCPUs (AMD EPYC)."]}